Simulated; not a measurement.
{"formula": "ScMgZnIn", "space_group": "Pmmm", "property": "relaxed structure and formation energy", "method": {"name": "r²SCAN", "program": "dft", "known_error": "On alloys and other crystals with few anions or none in our tests, it missed measured formation enthalpies by 0.05 eV per atom and volumes by 1.5% on average. Its competing phases and elements may have used any of our builds. Put on one zero, their energies agreed within 0.13 meV per atom in nine of ten, but about one magnetic run in fifty ended in another state."}, "notes": ["A learned potential took the relaxation's first steps, and DFT finished it. No distortion of lower symmetry was looked for, except any that an order of spins or orbitals brings, so the crystal may be unstable against one.", "The hull is built from a list of measured and predicted phases of these elements, in the same method. Most of those were relaxed by a learned potential and then loosely by DFT, which in a few left the potential's cell as it was.", "In our tests the cohesive energies of 22 transition metals missed by 0.4 eV per atom on average, and a compound carries its elements' errors in proportion.", "The states at the Fermi level are averaged over about 0.1 eV.", "Our list of phases has no other structure of this formula, so none was compared."], "structure": {"cell": {"a": 3.89, "b": 4.526, "c": 4.544}, "sites": [["Sc", "1a", 0, 0, 0], ["Mg", "1g", 0, 0.5, 0.5], ["Zn", "1d", 0.5, 0, 0.5], ["In", "1f", 0.5, 0.5, 0]], "relaxed_in": "r²SCAN", "before_relaxation": {"source": "a calculated one from the Alexandria database", "space_group": "Pmmm", "cell": {"a": 3.987, "b": 4.502, "c": 4.536}, "sites": [["Sc", "1a", 0, 0, 0], ["Mg", "1g", 0, 0.5, 0.5], ["Zn", "1d", 0.5, 0, 0.5], ["In", "1f", 0.5, 0.5, 0]]}}, "values": {"formation_energy_eV_per_atom": -0.333, "energy_above_hull_meV_per_atom": 52, "cohesive_energy_eV_per_atom": 2.74, "band_gap_eV": 0.0, "states_at_fermi_level_per_eV_per_atom": 0.39, "unenhanced_sommerfeld_coefficient_mJ_per_K2_per_mol_of_atoms": 0.92, "density_g_per_cm3": 5.18, "volume_Å3_per_atom": 20.0, "magnetic_order": "none", "dimensions_of_bonding": 3, "is_polar": false, "nearest_neighbours_Å": {"Mg–Zn": 2.98, "Sc–In": 2.98}, "neighbours": {"Sc": "4 In at 2.98 Å, 4 Zn at 2.99 Å and 4 Mg at 3.21 Å [cuboctahedron]", "Mg": "4 Zn at 2.98 Å, 4 In at 2.99 Å and 4 Sc at 3.21 Å [cuboctahedron]", "Zn": "4 Mg at 2.98 Å, 4 Sc at 2.99 Å and 4 In at 3.21 Å [cuboctahedron]", "In": "4 Sc at 2.98 Å, 4 Mg at 2.99 Å and 4 Zn at 3.21 Å [cuboctahedron]"}, "shortest_distances_of_other_pairs_Å": {"Sc–Sc": 3.89, "Mg–Mg": 3.89, "Zn–Zn": 3.89, "In–In": 3.89}, "lowest_mixture_of_other_formulas": [{"formula": "ScMgIn2", "space_group": "P4/mmm", "share_of_atoms": 0.5, "formation_energy_eV_per_atom": -0.439, "structure_is_from": "Alexandria"}, {"formula": "ScMgZn2", "space_group": "Fm-3m", "share_of_atoms": 0.5, "formation_energy_eV_per_atom": -0.33, "structure_is_from": "the Materials Project"}], "energy_above_that_mixture_meV_per_atom": 52}, "notes_on_the_results": {"notes": ["The formation energy is relative to hcp Sc (ferromagnetic in r²SCAN, unlike the real metal; the moments lower that metal by about 40 meV per Sc atom), hcp Mg, hcp Zn and tetragonal In.", "No lower state came from starting with parallel or opposed spins."]}, "run_times": {"relaxation_and_ground_state": ["The learned potential PET-MAD, first guess at the structure, which DFT may not use (4 atoms): 14 s on 4 vCPUs (AMD EPYC).", "r²SCAN single point, 11 runs: from 3 s (4 atoms, 420 k-points, light settings) to 13 s (8 atoms, 210 k-points, spin-polarised, light settings) on 4 vCPUs (AMD EPYC), summing to 82 s.", "r²SCAN relaxation (4 atoms, 490 k-points, 6 steps): 16 s on 4 vCPUs (AMD EPYC).", "r²SCAN relaxation (4 atoms, 2,640 k-points, 6 steps): 15 s on 16 vCPUs (AMD EPYC).", "r²SCAN single point with band energies (4 atoms, 504 k-points, bands at 402 k-points): 12 s on 4 vCPUs (AMD EPYC).", "Together these used 12 vCPU-minutes."]}}